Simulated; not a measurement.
{"formula": "AgCu3Cr8Se16", "space_group": "R3m", "property": "magnetic moments under pressure", "method": {"name": "r²SCAN, from cells of slightly less and more volume with the shape and atoms relaxed, at 0 K", "program": "dft", "known_error": "In our tests of r²SCAN on three strongly magnetic metals, the net moment's fall with pressure was within 12% of the measured one in two of them, but three times too small in YFe₂, and in 29 crystals whose d ln m/d ln V was 1 or more, another meta-GGA found no magnetic order in half, and typically differed by a factor of two in the rest."}, "notes": ["The remaining notes are on the crystal's structure and ground state.", "Without a U, r²SCAN can turn an insulating sulfide or selenide with moments into a metal, as r²SCAN did GaV₄S₈ in our tests, though most such metals had no gap in HSE06 either.", "r²SCAN can give a metal moments that are too large, or that the real one lacks, and can choose the wrong order."], "values": {"log_moment_slope_with_log_volume": 0.58, "hydrostatic_bulk_modulus_GPa": 77.9}, "structure": {"cell": {"a": 7.386, "c": 36.239}, "sites": [["Ag", "3a", 0, 0, -0.0002], ["Cu", "3a", 0, 0, 0.1253], ["Cu", "3a", 0, 0, 0.5009], ["Cu", "3a", 0, 0, 0.6259], ["Cr", "3a", 0, 0, 0.3125], ["Cr", "3a", 0, 0, 0.8134], ["Cr", "9b", 0.1669, 0.8331, 0.3978], ["Cr", "9b", 0.168, 0.832, 0.8952], ["Se", "3a", 0, 0, 0.1909], ["Se", "3a", 0, 0, 0.4355], ["Se", "3a", 0, 0, 0.6924], ["Se", "3a", 0, 0, 0.9303], ["Se", "9b", 0.1568, 0.8432, 0.2698], ["Se", "9b", 0.1572, 0.8428, 0.7708], ["Se", "9b", 0.1758, 0.8242, 0.5222], ["Se", "9b", 0.1843, 0.8157, 0.0242]], "relaxed_in": "r²SCAN", "starting_structure": "a guess, made by putting other elements into another crystal's structure, and relaxing or resizing it with learned potentials"}, "ground_state": {"method": "r²SCAN", "program": "dft", "energy_above_hull_meV_per_atom": 4, "magnetic_order": "ferromagnetic"}, "notes_on_the_results": {"notes": ["With 2% less and more volume (steps of 0.02 in ln V), and the shape and atoms relaxed, in the same magnetic order, the pressure changes by +1.63 and −1.48 GPa, which is a bulk modulus of 77.9 GPa. Each 1% of volume changes a by 0.34% and c by 0.33%.", "The integral of the spin density's size, which is 1.07 μB per atom, changes by −1.16% when squeezed and by +1.17% when stretched, so d ln m/d ln V is 0.58. The net moment changes by −0.031 and +0.025 μB per formula unit.", "The remaining notes are on the crystal's structure and ground state.", "The ground state's Fermi level lies about 0.7 eV below a gap of about 0.5 eV, with 4 holes between them for every 28 atoms."]}, "run_times": {"this_property": ["r²SCAN relaxation in a fixed cell, 5 runs (28 atoms, 196 k-points, spin-polarised): from 76 s (1 step) to 2.0 min (4 steps) on 16 vCPUs (AMD EPYC), summing to 8.1 min."]}}